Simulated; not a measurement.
{"formula": "ZrAg", "space_group": "P4/nmm", "property": "relaxed structure and ground state", "method": {"name": "vdW-DF2", "program": "VASP 6.6.1", "in_general": "The crystal is relaxed with density functional theory in VASP, a plane-wave PAW code, using vdW-DF2, a nonlocal van der Waals functional, with spin. DFT starts from a learned potential's guess (PET-MAD or PET-OMat) where that lies near the starting structure, and from the starting structure too where the guess goes far. A few collinear magnetic orders are tried wherever a moment survives, and the relaxation keeps the starting symmetry unless such an order lowers it. All this is at 0 K, for perfectly ordered crystals, without zero-point energy, spin–orbit coupling or a Hubbard U. VASP gives the energies, forces and stresses, and our own optimiser moves the atoms and the cell, with the stress corrected for the finite cutoff."}, "structure": {"origin_choice": 2, "cell": {"a": 3.58, "c": 6.826}, "sites": [["Zr", "2c", 0.25, 0.25, 0.1396], ["Ag", "2c", 0.25, 0.25, 0.6191]], "relaxed_in": "vdW-DF2", "starting_structure": "a measured one from the Crystallography Open Database", "before_relaxation": {"space_group": "P4/nmm", "origin_choice": 2, "cell": {"a": 3.468, "c": 6.603}, "sites": [["Zr", "2c", 0.25, 0.25, 0.145], ["Ag", "2c", 0.25, 0.25, 0.605]]}}, "values": {"volume_Å3_per_atom": 21.88, "density_g_per_cm3": 7.56, "formation_energy_eV_per_atom": -0.116, "band_gap_eV": 0.0, "magnetic_order": "none"}, "measured": ["Measured at an unlisted temperature: a = 3.468 Å and c = 6.603 Å (Acta Chemica Scandinavica, 1952; COD 1509569). The relaxed volume is 10.2% larger. In the measured cell, the relaxed fractional coordinates put every atom within 0.10 Å of its measured place."], "notes_on_the_results": {"notes": ["Relaxed ZrAg: space group P4/nmm, 4 atoms in the primitive cell, 21.88 Å³ per atom, 7.56 g/cm³", "Neighbours: Zr has 6 Ag (4 at 3.02, 1 at 3.27 and 1 at 3.55 Å) and 8 Zr (4 at 3.17 and 4 at 3.58 Å). Ag has 4 Ag at 3.01 Å and 6 Zr (4 at 3.02, 1 at 3.27 and 1 at 3.55 Å).", "Formation energy: −0.116 eV per atom, from hcp Zr (space group P6_3/mmc) and fcc Ag (space group Fm-3m).", "Magnetism: no moments. No lower state came from starting with parallel spins.", "Band gap (vdW-DF2): none, so it is a metal. The density of states at the Fermi level, averaged over about 0.1 eV, is 0.64 per eV per atom."]}, "run_times": {"this_calculation": ["VASP, vdW-DF2 single point, 3 runs (4 atoms, light settings): from 23 s (75 k-points, spin-polarised) to 42 s (294 k-points, spin-polarised) on 16 vCPUs, summing to 90 s.", "The learned potential PET-OMat, finite-difference Hessian to precondition DFT's relaxation, 2 runs (4 atoms): 8 to 9 s each on 4 vCPUs (Intel Xeon).", "VASP, vdW-DF2 relaxation, 2 runs (4 atoms): 95 s (216 k-points, 4 steps) and 3.8 min (1,210 k-points, 3 steps) on 16 vCPUs.", "VASP, vdW-DF2 single point with band energies (4 atoms, 486 k-points, bands at 144 k-points): 82 s on 16 vCPUs (AMD EPYC).", "Together these used 2.2 vCPU-hours."]}}